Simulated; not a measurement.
{"formula": "Y5Te6", "space_group": "C2/m", "property": "relaxed structure and formation energy", "method": {"name": "r²SCAN+rVV10", "program": "dft"}, "notes": ["A learned potential took the relaxation's first steps, and DFT finished it. No distortion of lower symmetry was looked for, except any that an order of spins or orbitals brings, so the crystal may be unstable against one.", "The values with spin–orbit coupling rest on a further run, with no atom moved. All the others leave it out.", "The hull is built from a list of measured and predicted phases of these elements, in the same method. Most of those were relaxed by a learned potential and then loosely by DFT, which in a few left the potential's cell as it was.", "In our tests the cohesive energies of 22 transition metals missed by 0.4 eV per atom on average, and a compound carries its elements' errors in proportion.", "The states at the Fermi level are averaged over about 0.1 eV.", "A label such as Y1 counts that element's sites, in the structure's order.", "The formation energy is relative to hcp Y (ferromagnetic in r²SCAN+rVV10, unlike the real metal; the moments lower that metal by about 40 meV per Y atom) and trigonal Te.", "Our list of phases has no other structure of this formula, so none was compared."], "values": {"formation_energy_eV_per_atom": -1.663, "energy_above_hull_meV_per_atom": 0, "cohesive_energy_eV_per_atom": 5.0, "band_gap_eV": 0.0, "states_at_fermi_level_per_eV_per_atom": 0.44, "unenhanced_sommerfeld_coefficient_mJ_per_K2_per_mol_of_atoms": 1.04, "density_g_per_cm3": 5.9, "volume_Å3_per_atom": 30.95, "magnetic_order": "none", "formation_energy_with_spin_orbit_eV_per_atom": -1.654, "band_gap_with_spin_orbit_eV": 0.0, "states_at_fermi_level_with_spin_orbit_per_eV_per_atom": 0.44, "dimensions_of_bonding": 3, "is_polar": false, "nearest_neighbours_Å": {"Y–Te": 3.04}, "neighbours": {"Y1": "6 Te (4 at 3.05 and 2 at 3.13 Å) [YTe₆ octahedron, angles 87 to 93°]", "Y2": "6 Te (2 at 3.05, 2 at 3.06 and 2 at 3.11 Å) [YTe₆ octahedron]", "Y3": "6 Te (2 at 3.04, 2 at 3.06 and 2 at 3.07 Å) [YTe₆ octahedron]", "Te1": "5 Y (2 at 3.04, 2 at 3.06 and 1 at 3.13 Å)", "Te2": "5 Y at 3.05 to 3.11 Å"}, "lowest_mixture_of_other_formulas": [{"formula": "Y3Te4", "space_group": "C2/m", "share_of_atoms": 0.636, "formation_energy_eV_per_atom": -1.682, "structure_is_by_analogy": true}, {"formula": "YTe", "space_group": "P6_3/mmc", "share_of_atoms": 0.364, "formation_energy_eV_per_atom": -1.578, "structure_is_by_analogy": true}], "energy_above_that_mixture_meV_per_atom": -19}, "structure": {"cell": {"a": 7.476, "b": 12.916, "c": 7.481, "beta": 109.54}, "sites": [["Y", "2a", 0, 0, 0], ["Y", "4g", 0, 0.3312, 0], ["Y", "4h", 0, 0.1643, 0.5], ["Te", "4i", 0.2582, 0, 0.7452], ["Te", "8j", 0.2423, 0.338, 0.7432]], "relaxed_in": "r²SCAN+rVV10", "before_relaxation": {"source": "a calculated one from the Alexandria database", "space_group": "C2/m", "cell": {"a": 7.532, "b": 12.98, "c": 7.505, "beta": 109.6}, "sites": [["Y", "2a", 0, 0, 0], ["Y", "4g", 0, 0.3299, 0], ["Y", "4h", 0, 0.1641, 0.5], ["Te", "4i", 0.2591, 0, 0.7455], ["Te", "8j", 0.2415, 0.3384, 0.7425]]}}, "notes_on_the_results": {"notes": ["Through their 6 Te, Y1 and Y2 each share edges with 10 Y, and corners with 4 Y (Y–Te–Y 176 to 177°). Through its 6 Te, Y3 shares edges with 9 Y, and corners with 6 Y (Y–Te–Y 176 to 177°).", "The YTe in the mixture lies 35 meV per atom below a measured form, which is in space group Fm-3m (COD 9008769).", "The relaxed crystal is itself among the listed phases, one from Alexandria.", "No lower state came from starting with parallel spins."], "on_the_method": {"known_error": "On compounds with a large volume per atom in our tests, it missed measured formation enthalpies by 0.06 eV per atom and volumes by 1.7% on average. Its competing phases and elements may have used any of our builds. Put on one zero, their energies agreed within 0.13 meV per atom in nine of ten, but about one magnetic run in fifty ended in another state."}}, "run_times": {"relaxation_and_ground_state": ["The learned potential PET-MAD, first guess at the structure, which DFT may not use (11 atoms): 13 s on 4 vCPUs (AMD EPYC).", "r²SCAN+rVV10 single point, 2 runs (11 atoms): 15 s (3×3×3 k-mesh, spin-polarised) and 18 s (96 k-points, light settings) on 4 vCPUs (AMD EPYC).", "r²SCAN+rVV10 single point, 3 runs (11 atoms): from 9 s (96 k-points, spin-polarised, light settings) to 12 s (256 k-points) on 16 vCPUs (AMD EPYC), summing to 32 s.", "r²SCAN+rVV10 relaxation (11 atoms, 5×5×5 k-mesh, 5 steps): 15 s on 16 vCPUs (AMD EPYC).", "r²SCAN+rVV10 single point with band energies (11 atoms, 135 k-points, bands at 211 k-points): 19 s on 16 vCPUs (AMD EPYC).", "r²SCAN+rVV10 single point with density of states (11 atoms, 63 k-points, 504-point k-mesh for the density of states): 17 s on 16 vCPUs (AMD EPYC).", "r²SCAN+rVV10+SOC single point with density of states (11 atoms, 63 k-points, 504-point k-mesh for the density of states): 48 s on 16 vCPUs (AMD EPYC).", "Together these used 38 vCPU-minutes."]}}